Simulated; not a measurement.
{"formula": "V3Ir", "space_group": "Pm-3n", "property": "electric field gradients and quadrupole couplings", "method": {"name": "r²SCAN", "program": "dft", "known_error": "In our tests on 74 crystals, 83 quadrupole couplings of various elements lay typically 10% from the measured ones, and within 25% four times in five, though small ones can be far off."}, "notes": ["The gradients are for atoms at rest. Vzz is the tensor's principal value of largest size. A coupling is the size of eQVzz/h, for the isotope's tabulated quadrupole moment Q (Stone, IAEA, INDC(NDS)-0833, 2021).", "Spin–orbit coupling is left out, which can move the gradients at and beside Ir. In our tests it moved some heavy elements' by next to nothing, and Bi's in Bi₂Se₃ by over half."], "caution": "The crystal's structure or ground state is in some doubt; see the notes after the results.", "values": {"sites": {"V": {"Vzz_1e21_V_per_m2": 0.75, "asymmetry": 0.0, "Vzz_axis": "along ⟨100⟩ (towards a neighbouring V)", "isotope": "51V", "quadrupole_coupling_size_MHz": 0.944, "highest_NQR_line_MHz": 0.202}, "Ir": {"Vzz_1e21_V_per_m2": 0.0}}}, "structure": {"cell": {"a": 4.756}, "sites": [["V", "6c", 0.25, 0, 0.5], ["Ir", "2a", 0, 0, 0]], "relaxed_in": "r²SCAN", "starting_structure": "a measured one from the Crystallography Open Database"}, "ground_state": {"method": "r²SCAN", "program": "dft", "energy_above_hull_meV_per_atom": 0, "magnetic_order": "none"}, "notes_on_the_results": {"notes": ["By Löwdin's projections, V's d orbitals hold 3.98 electrons, and dxy + dx²−y² − (dxz + dyz)/2 − dz² is −0.38, with z along the axis of Vzz. These counts move charge from anions to cations, so they compare only between sites with like neighbours, and to about 0.03 electron. A positive imbalance makes Vzz more positive, but uneven p orbitals, which aren't counted, often outweigh it.", "The remaining notes are on the crystal's structure and ground state.", "Learned potentials relaxed some other structures of this formula and put them higher, and DFT didn't calculate them, so one may still be lower."]}, "run_times": {"this_property": ["r²SCAN single point with electric field gradients, 2 runs (8 atoms): 6 s (2,048 k-points) and 10 s (3,456 k-points) on 4 vCPUs (AMD EPYC).", "r²SCAN single point (8 atoms, 864 k-points): 6 s on 4 vCPUs (AMD EPYC).", "Together these used 88 vCPU-seconds."]}}